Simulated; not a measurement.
{"formula": "BaPtSb", "space_group": "P-6m2", "property": "orbital make-up of the electronic states", "method": {"name": "r²SCAN+rVV10, with Löwdin's projections of the states", "program": "our DFT code", "known_error": "In our tests on 61 crystals, our DFT code and VASP agreed within 0.05 eV on a centre and 1 point on a share nine times in ten, but another choice of orbitals often changes a share by 10 to 60% of itself, and typically moves a centre by 0.1 eV, or by 0.3 for an early metal's d and 0.7 for a metal's p."}, "notes": ["Our DFT code projects the states on free atoms' orbitals, made orthogonal by Löwdin's method, and our own script averages over energy, so counts and shares are approximate.", "A shell's centre is the mean energy of the middle 80% of its filled states, over all its element's atoms, and its marks are the means around their 10% and 90% points. Its count includes its share of the bonds, so a formally empty shell has one too.", "Energies are from the Fermi level, and states are counted down to −12 eV, or −17 for Ba 5p, Sb 5s and Sb 5p. A shell may have gaps between its marks, so its centre is a mean and needn't be a level. Weight in a distant band can pull a mark far out, and the centre too.", "Densities of states are of both spins, and are converged to about 5%, except beside narrow peaks and in dips. Those at the Fermi level are averaged over about 0.1 eV, so beside a steep edge they take in its tail.", "The rest of the states lies in shells that aren't named, such as most elements' outer s, or in no orbital, as between the atoms. Most metals' empty p shells aren't projected on, so their neighbours' counts and shares take in part of that weight.", "The empty d shell of Ba is projected on for the shares, and not for the counts.", "The d shell of Ba is wide enough to take in part of the neighbours' states, so its weight at the Fermi level can be too high.", "These states are calculated without spin–orbit coupling, which would split Ba 5p, Pt 5d and Sb 5p."], "caution": "The crystal's structure or ground state is in some doubt; see the notes after the results.", "structure": {"cell": {"a": 4.554, "c": 4.896}, "sites": [["Ba", "1a", 0, 0, 0], ["Pt", "1d", "1/3", "2/3", 0.5], ["Sb", "1f", "2/3", "1/3", 0.5]], "relaxed_in": "r²SCAN+rVV10", "starting_structure": "a calculated one from the Materials Project"}, "values": {"filled_shells": {"Ba 5p": {"electrons_per_atom": 6.0, "centre_eV": -13.24, "lower_mark_eV": -13.5, "upper_mark_eV": -12.7}, "Pt 5d": {"electrons_per_atom": 9.3, "centre_eV": -2.72, "lower_mark_eV": -4.2, "upper_mark_eV": -1.3}, "Sb 5s": {"electrons_per_atom": 1.7, "centre_eV": -9.3, "lower_mark_eV": -10.2, "upper_mark_eV": -4.7}, "Sb 5p": {"electrons_per_atom": 4.0, "centre_eV": -2.55, "lower_mark_eV": -4.8, "upper_mark_eV": -0.3}}, "states_at_the_fermi_level_per_eV_per_atom": 0.6, "mean_states_per_eV_per_atom_in_ranges_from_the_fermi_level": {"−1.5 to 0 eV": 0.72, "−0.3 to 0 eV": 0.89, "0 to 0.3 eV": 0.42, "0 to 1.5 eV": 0.34}, "shares_at_the_fermi_level_percent": {"Sb 5p": 43, "Pt 5d": 29, "Ba 5d": 20, "Sb 5s": 2, "the rest": 6}, "states_at_the_fermi_level_per_eV_per_atom_of_its_element": {"Ba 5d": 0.36, "Pt 5d": 0.53, "Sb 5s": 0.027, "Sb 5p": 0.78}}, "ground_state": {"method": "r²SCAN+rVV10", "program": "our DFT code", "energy_above_hull_meV_per_atom": 0, "magnetic_order": "none"}, "notes_on_the_results": {"notes": ["Within 1.5 eV of the Fermi level the density of states, per eV and atom and averaged over about 0.1 eV, is highest (0.96) at −0.25 eV. It stays above half of that from −1.23 to +0.08 eV. Within 1.5 eV of the Fermi level it is lowest (0.16) at +0.85 eV.", "The remaining notes are on the crystal's structure and ground state.", "Only estimates put some other structures of this formula higher, so one may still be lower. They rest partly on a stored DFT result in our DFT code's r²SCAN, shifted by a fit to the scale of our DFT code's r²SCAN+rVV10, and partly on a structure that a learned potential relaxed, and DFT didn't."]}, "run_times": {"this_property": ["Our DFT code, r²SCAN+rVV10 single point with density of states, 2 runs (3 atoms, 567 k-points, 4,046-point k-mesh for the density of states): 34 to 39 s each on 4 vCPUs (Intel Xeon).", "Of these, the runs added for the analysis of the shells used 2.3 vCPU-minutes.", "Of these, the runs added for the analysis of the Fermi level used 2.6 vCPU-minutes."]}}